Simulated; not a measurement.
{"formula": "Sr2AlO4", "space_group": "I4/mmm", "property": "magnetic moments under pressure", "method": {"name": "r²SCAN, from cells of slightly less and more volume with the shape and atoms relaxed, at 0 K", "program": "dft", "known_error": "In our tests of r²SCAN on three strongly magnetic metals, the net moment's fall with pressure was within 12% of the measured one in two of them, but three times too small in YFe₂, and in 29 crystals whose d ln m/d ln V was 1 or more, another meta-GGA found no magnetic order in half, and typically differed by a factor of two in the rest."}, "notes": ["The remaining notes are on the crystal's structure and ground state.", "Without a U, r²SCAN can turn an insulating oxide or halide with moments into a metal.", "r²SCAN can give a metal moments that are too large, or that the real one lacks, and can choose the wrong order."], "structure": {"cell": {"a": 3.804, "c": 12.439}, "sites": [["Sr", "4e", 0, 0, 0.3574], ["Al", "2a", 0, 0, 0], ["O", "4c", 0, 0.5, 0], ["O", "4e", 0, 0, 0.1548]], "relaxed_in": "r²SCAN", "starting_structure": "a calculated one from the Alexandria database"}, "values": {"log_moment_slope_with_log_volume": 0.18, "hydrostatic_bulk_modulus_GPa": 124}, "ground_state": {"method": "r²SCAN", "program": "dft", "energy_above_hull_meV_per_atom": 60, "magnetic_order": "ferromagnetic"}, "notes_on_the_results": {"notes": ["With 2% less and more volume (steps of 0.02 in ln V), and the shape and atoms relaxed, in the same magnetic order, the pressure changes by +2.60 and −2.37 GPa, which is a bulk modulus of 124 GPa. Each 1% of volume changes a by 0.36% and c by 0.28%.", "The integral of the spin density's size, which is 0.16 μB per atom, changes by −0.36% when squeezed and by +0.36% when stretched, so d ln m/d ln V is 0.18. The net moment doesn't change."]}, "run_times": {"this_property": ["r²SCAN relaxation in a fixed cell, 7 runs (7 atoms, 972 k-points, spin-polarised): from 10 s (2 steps) to 13 s (4 steps) on 16 vCPUs (AMD EPYC), summing to 79 s."]}}